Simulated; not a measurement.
{"formula": "BaMnS3", "space_group": "C2/c", "property": "effective masses", "method": {"name": "r²SCAN without spin–orbit coupling or phonons, as the bare bands' conductivity masses, averaged over each edge's carriers at 300 K", "program": "The DFT code and BoltzTraP2 26.3.1", "known_error": "We have no test on magnets, whose masses depend strongly on the functional."}, "notes": ["A carrier's mass is the harmonic mean over directions.", "The distance to the next band is the least at one k-point, among the states within 0.1 eV of the edge.", "The moments are held in their order, which a real crystal may have lost at 300 K. Another order, even of nearly the same energy, can halve or double a heavy mass.", "The remaining notes are on the crystal's structure and ground state.", "r²SCAN can choose the wrong magnetic order, or give one to a crystal that really has none."], "caution": "Some of these results are doubtful; see the notes after them.", "structure": {"cell": {"a": 6.718, "b": 11.58, "c": 5.799, "beta": 95.71}, "sites": [["Ba", "4e", 0, 0.3317, 0.25], ["Mn", "4a", 0, 0, 0], ["S", "4e", 0, 0.8402, 0.25], ["S", "8f", 0.2393, 0.0787, 0.2778]], "relaxed_in": "r²SCAN", "starting_structure": "a calculated one from the Open Quantum Materials Database"}, "values": {"electron_mass_mₑ": 1.2, "electron_masses_by_direction_mₑ": {"at 9° from the normal to the ab plane": 0.62, "along b": 1.7, "at 9° from a": 2.3}, "electron_density_of_states_mass_mₑ": 1.6, "effective_density_of_conduction_states_at_300_K_per_cm3": 4.8e+19, "distance_to_the_next_conduction_band_of_its_spin_eV": 0.06, "hole_mass_mₑ": 1.2, "hole_masses_by_direction_mₑ": {"along b": 0.82, "at 12° from a": 1.1, "at 12° from the normal to the ab plane": 2.9}, "hole_density_of_states_mass_mₑ": 1.7, "effective_density_of_valence_states_at_300_K_per_cm3": 5.7e+19, "distance_to_the_next_valence_band_of_its_spin_eV": 0.06}, "ground_state": {"method": "r²SCAN", "program": "dft", "energy_above_hull_meV_per_atom": 0, "magnetic_order": "antiferromagnetic"}, "notes_on_the_results": {"notes": ["The gap of these bands, 0.49 eV, is well under HSE06's, 0.85, but HSE06 can overstate the gaps of such compounds, so either may be the nearer.", "The real crystal may be a metal, without these band edges.", "The magnetic cell is twice as large as the crystal's primitive cell. That folds the bands, so the next band can be the same one, brought from another wavevector.", "The remaining notes are on the crystal's structure and ground state.", "Without a U, the gap in r²SCAN of a compound with moments on an open d shell can be several times too narrow."]}, "run_times": {"this_property": ["r²SCAN single point with band energies, 6 runs (20 atoms, 84 k-points, spin-polarised): from 16 s (bands at 1 k-point) to 75 s (bands at 320 k-points) on 16 vCPUs (AMD EPYC), summing to 4.8 min.", "BoltzTraP2, band interpolation and Boltzmann transport (20 atoms, 18 bands, 533 irreducible k-points): 7 s on 4 vCPUs (AMD EPYC).", "Together these used 78 vCPU-minutes."]}}